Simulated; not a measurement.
{"series": "Ions by the loss of CO from RuBrₙ(CO)2, in the gas", "what_changes": "the number of Br ligands, n", "about": "These values are gathered from the members' own records, and the series may have further members that aren't given here. A pair of members is compared in the methods that have both. The methods disagree on it if two put it in opposite orders, each by more than any stated margin, and it's otherwise too close to tell if one is within that margin. Signs are counted likewise. A percentage is null where the mean size is within the margin. Agreement between methods doesn't show that they're right.", "quantities": [{"quantity": "the threshold at 0 K of dissociative ionisation, in eV", "methods_and_checks": ["A threshold is the least energy that an electron has to bring for the parts at rest, with no barrier or resonance calculated, and a negative one means that the step gives out energy. Single points in PySCF, in a triple-zeta basis with diffuse functions (quadruple zeta for CCSD(T)), on ωB97X-D3(BJ) structures, with a shared spin–orbit shift and, unless the value is vertical, zero-point energy. A member may never have been made. Each ion has the lowest form that any start reached. Other isomers weren't searched for, and may lie lower. The check that follows covers only the members that are marked as within it. On 16 measured thresholds of dissociative ionisation (of halomethanes, three hydrides and three carbonyls), ωB97M-V is off by a mean of 0.25 eV (2.1%), which passes the limit of 3% that was set beforehand, as do its trends."], "members": [{"member": "e⁻ + Ru(CO)2 → Ru(CO)⁺ + CO + 2 e⁻", "note": "ωB97M-V is 0.51 eV from CCSD(T) for this value, so the main value is unsure. CCSD(T) is unsure, since its triples move it by 0.88 eV for this value.", "ωB97M-V": 8.92, "PBE0-D3(BJ)": 9.44, "r²SCAN-D4": 9.86, "B2GP-PLYP-D3(BJ)": 9.77, "CCSD(T)": 9.43}, {"member": "e⁻ + RuBr2(CO)2 → RuBr2(CO)⁺ + CO + 2 e⁻", "note": "The methods disagree on the spin of RuBr2(CO)⁺: the doublet is lower in B2GP-PLYP-D3(BJ), by up to 0.06 eV. The relaxed RuBr2(CO)⁺ is taken as the quartet in every method.", "ωB97M-V": 10.54, "PBE0-D3(BJ)": 10.68, "r²SCAN-D4": 10.76, "B2GP-PLYP-D3(BJ)": 10.84, "CCSD(T)": 10.68}], "agreement": {"margin": 0.05, "all methods": {"on_each_member's_sign": {"agree": 2, "disagree": 0}, "on_each_pair's_order": {"agree": 1, "disagree": 0}}, "PBE0-D3(BJ) against ωB97M-V": {"on_each_member's_sign": {"agree": 2, "disagree": 0}, "on_each_pair's_order": {"agree": 1, "disagree": 0}, "mean_difference": 0.33, "mean_absolute_difference_as_percent_of_the_mean_size": 3.4, "mean_absolute_difference_in_changes_between_members_as_percent_of_their_mean_size": 23.5}, "r²SCAN-D4 against ωB97M-V": {"on_each_member's_sign": {"agree": 2, "disagree": 0}, "on_each_pair's_order": {"agree": 1, "disagree": 0}, "mean_difference": 0.58, "mean_absolute_difference_as_percent_of_the_mean_size": 6.0, "mean_absolute_difference_in_changes_between_members_as_percent_of_their_mean_size": 44.4}, "B2GP-PLYP-D3(BJ) against ωB97M-V": {"on_each_member's_sign": {"agree": 2, "disagree": 0}, "on_each_pair's_order": {"agree": 1, "disagree": 0}, "mean_difference": 0.575, "mean_absolute_difference_as_percent_of_the_mean_size": 5.9, "mean_absolute_difference_in_changes_between_members_as_percent_of_their_mean_size": 34.0}, "CCSD(T) against ωB97M-V": {"on_each_member's_sign": {"agree": 2, "disagree": 0}, "on_each_pair's_order": {"agree": 1, "disagree": 0}, "mean_difference": 0.325, "mean_absolute_difference_as_percent_of_the_mean_size": 3.3, "mean_absolute_difference_in_changes_between_members_as_percent_of_their_mean_size": 22.8}}}, {"quantity": "the threshold at 0 K of dissociative attachment, with the electron on what remains, in eV", "methods_and_checks": ["A threshold is the least energy that an electron has to bring for the parts at rest, with no barrier or resonance calculated, and a negative one means that the step gives out energy. Single points in PySCF, in a triple-zeta basis with diffuse functions (quadruple zeta for CCSD(T)), on ωB97X-D3(BJ) structures, with a shared spin–orbit shift and, unless the value is vertical, zero-point energy. A member may never have been made. Each ion has the lowest form that any start reached. Other isomers weren't searched for, and may lie lower. Thresholds of attachment aren't checked against measurements."], "members": [{"member": "e⁻ + Ru(CO)2 → Ru(CO)⁻ + CO", "note": "In the reference determinant of CCSD(T), Ru(CO)⁻ is a mixture of spins (⟨S²⟩ is 1.14, against 0.75 for a pure doublet), which makes CCSD(T) and B2GP-PLYP-D3(BJ) less sure.", "ωB97M-V": 0.61, "PBE0-D3(BJ)": 0.82, "r²SCAN-D4": 0.86, "B2GP-PLYP-D3(BJ)": 1.01, "CCSD(T)": 0.57}, {"member": "e⁻ + RuBr2(CO)2 → RuBr2(CO)⁻ + CO", "ωB97M-V": -1.75, "PBE0-D3(BJ)": -1.34, "r²SCAN-D4": -1.18, "B2GP-PLYP-D3(BJ)": -1.46, "CCSD(T)": -1.67}], "agreement": {"margin": 0.05, "all methods": {"on_each_member's_sign": {"agree": 2, "disagree": 0}, "on_each_pair's_order": {"agree": 1, "disagree": 0}}, "PBE0-D3(BJ) against ωB97M-V": {"on_each_member's_sign": {"agree": 2, "disagree": 0}, "on_each_pair's_order": {"agree": 1, "disagree": 0}, "mean_difference": 0.31, "mean_absolute_difference_as_percent_of_the_mean_size": 26.3, "mean_absolute_difference_in_changes_between_members_as_percent_of_their_mean_size": 8.5}, "r²SCAN-D4 against ωB97M-V": {"on_each_member's_sign": {"agree": 2, "disagree": 0}, "on_each_pair's_order": {"agree": 1, "disagree": 0}, "mean_difference": 0.41, "mean_absolute_difference_as_percent_of_the_mean_size": 34.7, "mean_absolute_difference_in_changes_between_members_as_percent_of_their_mean_size": 13.6}, "B2GP-PLYP-D3(BJ) against ωB97M-V": {"on_each_member's_sign": {"agree": 2, "disagree": 0}, "on_each_pair's_order": {"agree": 1, "disagree": 0}, "mean_difference": 0.345, "mean_absolute_difference_as_percent_of_the_mean_size": 29.2, "mean_absolute_difference_in_changes_between_members_as_percent_of_their_mean_size": 4.7}, "CCSD(T) against ωB97M-V": {"on_each_member's_sign": {"agree": 2, "disagree": 0}, "on_each_pair's_order": {"agree": 1, "disagree": 0}, "mean_difference": 0.02, "mean_absolute_difference_as_percent_of_the_mean_size": 5.1, "mean_absolute_difference_in_changes_between_members_as_percent_of_their_mean_size": 5.1}}}]}